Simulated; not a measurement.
{"formula": "Sc7Zr2", "space_group": "P-31m", "property": "orbital make-up of the electronic states", "method": {"name": "r²SCAN, with Löwdin's projections of the states", "program": "our DFT code", "known_error": "In our tests on 61 crystals, our DFT code and VASP agreed within 0.05 eV on a centre and 1 point on a share nine times in ten, but another choice of orbitals often changes a share by 10 to 60% of itself, and typically moves a centre by 0.1 eV, or by 0.3 for an early metal's d and 0.7 for a metal's p."}, "notes": ["Our DFT code projects the states on free atoms' orbitals, made orthogonal by Löwdin's method, and our own script averages over energy, so counts and shares are approximate.", "A shell's centre is the mean energy of the middle 80% of its filled states, over all its element's atoms, and its marks are the means around their 10% and 90% points. Its count includes its share of the bonds, so a formally empty shell has one too.", "Energies are from the Fermi level, and states are counted down to −17 eV. A shell may have gaps between its marks, so its centre is a mean and needn't be a level. Weight in a distant band can pull a mark far out, and the centre too.", "Densities of states are of both spins, and are converged to about 5%, except beside narrow peaks and in dips. Those at the Fermi level are averaged over about 0.1 eV, so beside a steep edge they take in its tail.", "The rest of the states lies in shells that aren't named, such as most elements' outer s, or in no orbital, as between the atoms. Most metals' empty p shells aren't projected on, so their neighbours' counts and shares take in part of that weight.", "The d shell of Sc is wide enough to take in part of the neighbours' states, so its weight in the filled states and at the Fermi level can be too high."], "caution": "The crystal's structure or ground state is in some doubt; see the notes after the results.", "values": {"filled_shells": {"Sc 3d": {"electrons_per_atom": 1.8, "centre_eV": -0.95, "lower_mark_eV": -2.1, "upper_mark_eV": -0.2}, "Zr 4d": {"electrons_per_atom": 3.3, "centre_eV": -1.13, "lower_mark_eV": -2.2, "upper_mark_eV": -0.3}}, "states_at_the_fermi_level_per_eV_per_atom": 1.16, "mean_states_per_eV_per_atom_in_ranges_from_the_fermi_level": {"−1.5 to 0 eV": 1.22, "−0.3 to 0 eV": 1.31, "0 to 0.3 eV": 1.64, "0 to 1.5 eV": 1.57}, "shares_at_the_fermi_level_percent": {"Sc 3d": 68, "Zr 4d": 15, "the rest": 17}, "states_at_the_fermi_level_per_eV_per_atom_of_its_element": {"Sc 3d": 1.01, "Zr 4d": 0.76}}, "structure": {"cell": {"a": 5.62, "c": 8.045}, "sites": [["Sc", "1a", 0, 0, 0], ["Sc", "6k", 0.334, 0, 0.3251], ["Zr", "2c", "1/3", "2/3", 0]], "relaxed_in": "r²SCAN", "starting_structure": "a calculated one from the Alexandria database"}, "ground_state": {"method": "r²SCAN", "program": "our DFT code", "energy_above_hull_meV_per_atom": 70, "magnetic_order": "antiferromagnetic", "kind_of_order_is_decided_in_this_method": false}, "notes_on_the_results": {"notes": ["Within 1.5 eV of the Fermi level the density of states, per eV and atom and averaged over about 0.1 eV, is highest (1.72) at +0.90 eV. Within 1.5 eV of the Fermi level it is lowest (0.90) at the lower end of that range.", "The remaining notes are on the crystal's structure and ground state.", "Another structure of this formula, one built by analogy with a form of Zr₂Ni₇, in space group Cmcm, lies 54 meV per atom below the crystal.", "The magnetic order is undecided, since the lowest states are too close to rank with confidence. DFT often gives a metal weak moments that the real one lacks, so this one's may not be real."]}, "run_times": {"this_property": ["Our DFT code, r²SCAN single point with density of states, 2 runs (9 atoms, 1,568-point k-mesh for the density of states, spin-polarised): 64 s (245 k-points) and 2.5 min (847 k-points) on 16 vCPUs (AMD EPYC)."]}}